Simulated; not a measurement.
{"formula": "LiFePuO6", "space_group": "P4_2nm", "property": "effective masses", "method": {"name": "r²SCAN without spin–orbit coupling or phonons, as the bare bands' conductivity masses, averaged over each edge's carriers at 300 K", "program": "The DFT code and BoltzTraP2 26.3.1"}, "notes": ["A carrier's mass is the harmonic mean over directions.", "The distance to the next band is the least at one k-point, among the states within 0.1 eV of the edge.", "The moments are held in their order, which a real crystal may have lost at 300 K. Another order, even of nearly the same energy, can halve or double a heavy mass.", "In reality an actinide's 5f bands are much changed by spin–orbit coupling and by correlation, which are left out, so the figures for any edge that is made of them are only a rough guide.", "The remaining notes are on the crystal's structure and ground state.", "A partly filled 5f shell has several states in r²SCAN, and a calculation can end in one that is up to 0.1 eV per atom above the lowest, with another gap and another ranking of the magnetic orders.", "r²SCAN puts the filled 5f levels of plutonium too high and the empty ones too low, so the real gap may be much wider than r²SCAN's, as it was by 1.5 to 2 eV in our tests of three dioxides.", "With spin–orbit coupling a gap in r²SCAN is usually too narrow, so it needn't be nearer the real one than the gap without.", "r²SCAN can choose the wrong magnetic order, or give one to a crystal that really has none."], "caution": "Some of these results are doubtful; see the notes after them.", "structure": {"cell": {"a": 4.871, "c": 8.69}, "sites": [["Li", "2a", 0, 0, 0], ["Fe", "2a", 0, 0, 0.3143], ["Pu", "2a", 0, 0, 0.661], ["O", "4c", 0.1779, 0.1779, 0.4859], ["O", "4c", 0.1894, 0.1894, 0.8176], ["O", "4c", 0.183, 0.183, 0.174]], "relaxed_in": "r²SCAN", "starting_structure": "a calculated one from the Alexandria database"}, "values": {"electron_mass_mₑ": 27, "electron_masses_by_direction_mₑ": {"in the ab plane": 26, "along c": 30}, "electron_density_of_states_mass_mₑ": 27, "effective_density_of_conduction_states_at_300_K_per_cm3": 3.4e+21, "distance_to_the_next_conduction_band_of_its_spin_eV": 0.0, "hole_mass_mₑ": 16, "hole_masses_by_direction_mₑ": {"in the ab plane": 16, "along c": 16}, "hole_density_of_states_mass_mₑ": 19, "effective_density_of_valence_states_at_300_K_per_cm3": 2.2e+21, "distance_to_the_next_valence_band_of_its_spin_eV": 0.0}, "ground_state": {"method": "r²SCAN", "program": "dft", "energy_above_hull_meV_per_atom": 91, "magnetic_order": "antiferromagnetic"}, "notes_on_the_results": {"notes": ["Two bands of one spin meet at the conduction bottom, to within 5 meV.", "The gap of these bands, 1.21 eV, is well under HSE06's, 2.46, so their edges may be other states than the real ones, or have other shapes.", "The magnetic cell is twice as large as the crystal's primitive cell. That folds the bands, so the next band can be the same one, brought from another wavevector.", "The remaining notes are on the crystal's structure and ground state.", "The ground state's moments on plutonium are the spins alone, without the orbital moments that spin–orbit coupling brings. The real moments on plutonium, and their order, may be quite different, or they may vanish.", "The ground state's band edges weren't searched for again with spin–orbit coupling, so its gap with that may be too wide."], "on_the_method": {"known_error": "We have no test on magnets or on bands as narrow as its electrons' and holes', whose masses depend strongly on the functional, and whose real carriers often hop as small polarons."}}, "run_times": {"this_property": ["r²SCAN single point with band energies, 8 runs (36 atoms, 128 k-points, spin-polarised): from 61 s (bands at 2 k-points) to 6.6 min (bands at 131 k-points) on 16 vCPUs (Intel Xeon), summing to 32 min.", "BoltzTraP2, band interpolation and Boltzmann transport (36 atoms, 28 bands, 147 irreducible k-points): 7 s on 4 vCPUs (Intel Xeon).", "Together these used 8.4 vCPU-hours."]}}